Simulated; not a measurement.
{"subject": "A step of wet etching: the Si–Si bond of SiF₃–SiH₃, attacked in water by HF₂⁻ with NH₄⁺, with 3 further water molecules", "context": "The cluster is a free molecule that stands for one site of silicon, with no lattice to hold it. The etchant is met in buffered HF. Clusters and etchants are crossed systematically, so this needn't be a workable etch, and one step's rate isn't a film's etch rate.", "cluster_smiles": "F[Si:1](F)(F)[SiH3:2]", "etchant_smiles": "[F-:3].F.[NH4+]", "numbered_atoms": "1 is the centre, 2 leaves it, and 3 or an atom like it attacks. Protons on N, O, S and halogens are free to move, so the names are of the starting forms.", "total_charge": 0, "method": {"search": "A learned potential (OrbMol-v2), with a correction for the solvent that we fitted to DFT, searched at random for the complexes, intermediates and saddles, with protons passing directly or by way of the other molecules. It kept only paths on which the named etchant breaks the named bond, though a water may bind the centre too, and which leave the cluster's other bonds whole. So an attack by another of the molecules, on another bond or on a capping group may be faster. Most of that search ran on a quicker network that we taught to copy the potential, which then refined the lowest. All structures are closed shells, so no path by way of radicals, or of the solid's own electrons and holes, was searched.", "structures_and_vibrations": "B3LYP-D4 in PySCF, in a C-PCM continuum of water with SMD's radii (but at least 2 Å for metals), then converged the lowest candidates, followed each saddle downhill to both its ends by relaxations in short steps, and gave the vibrations, by differences of its forces. Its basis is def2-SVP on H to F, and def2-TZVP on heavier atoms without the main groups' f functions, with diffuse functions on N, chalcogens and halogens. Every structure, vibration and energy here is from DFT or beyond. ", "energies": "Final energies are single points by PySCF, in the def2-TZVPD basis with density fitting, in SMD's continuum of water at 25 °C, with SMD18's radii for Br and I and at least 2 Å for each metal. Elements past Kr have def2's scalar-relativistic core potentials, and there is no other relativity, no spin–orbit coupling and no counterpoise correction. The second continuum is C-PCM, with 1.2 times the van der Waals radii (1.32 Å for H, and at least 2.4 Å for metals) and no surface tensions. The values in a vacuum are on the same structures. There most ions with two or more negative charges don't bind their last electrons, which only the basis holds in. CCSD(T) is a composite estimate of its basis limit in a vacuum, with ωB97M-V's solvation energy added: Hartree–Fock in quadruple zeta, MP2's correlation extrapolated from triple and quadruple zeta (both by PySCF), and Psi4's DLPNO-CCSD(T) less its local MP2 in triple zeta, with its normal cut-offs, but for a tight one on pairs and looser ones on triples. The bases are jun-cc-pV(n+d)Z for H, B to F and Al to Cl, cc-pwCVnZ for the d block, and aug-cc-pwCVnZ less its highest diffuse shell for the heavier p block, with core potentials from Cu on. The d block's outer cores and the heavier p block's d shells are correlated, and other cores are frozen. On 14 small reactions of ours, the local approximation was 0.014 eV (0.6% of their mean size) from canonical CCSD(T) on average, and at most 0.04 eV (3%), and bound every complex a little too weakly.", "charges_and_bond_orders": "Charges, Wiberg's bond orders (both in intrinsic atomic orbitals) and frontier levels are ωB97M-V's in SMD. Atoms are numbered by their lines in that point's own structure, and angles are in degrees.", "free_energies": "A free energy adds to each method's energy the zero-point and thermal terms of a rigid rotor and harmonic oscillator, with Grimme's free-rotor entropy for soft modes, at 1 mol/L. Each state is the lowest arrangement that was found for it, with no symmetry number or entropy of conformers, so values are for one bond. Changes of conformer and of hydrogen bonds, the moves of protons away from an intermediate's centre or within the reactants' and products' complexes, and a metal's uptake of water are all taken to be fast.", "barriers_and_rates": "The barrier is the largest rise in free energy along the path, from the separate reactants, their complex, or any intermediate that is reached before that rise's top. B3LYP-D4, with estimated thermal terms, judges which minima off the path are so reached. But where such a minimum seemed deep enough to raise the barrier, and its way in lay within about 30 kJ/mol of that top, ωB97M-V at 25 °C settles it for all methods. Every method's barrier is along the path that is lowest by ωB97M-V, which needn't be its own lowest. Rates are Eyring's, with no tunnelling or recrossing. The continuum is that of pure water at 25 °C at every temperature, which is a rough stand-in for a hot or concentrated bath, and its own entropy is counted in the energy. Bringing molecules together costs a gas's entropy here, so a barrier from the separate reactants probably grows too fast with temperature, by roughly 15 kJ/mol in 100 K, and these rates give no reliable activation energy."}, "known_errors": "These calculations missed their check against measurements, in every method. On 31 measured rates of molecules in water, ωB97M-V's barriers are 13 kJ/mol (17%) off on average, which is over a hundredfold in rate. It orders 49 of 53 clearly different pairs of molecules' rates rightly, but its differences are about as far off as the measured ones are large. Against 19 etch rates of Si, Ge and their compounds, each taken as one site's barrier, it's 27 kJ/mol (30%) off, and orders only 16 of 21 clear pairs rightly, so it doesn't predict selectivities. Its 22 activation energies are 30 kJ/mol (51%) too low on average. No molecule tested an oxidation, fluoride's attack on Si, or any bond of Si or Ge but Si–O, and nothing tested HfO₂, ZrO₂, a low-k film or any III–V compound but AlN. For Si–Si and Si–H bonds, ωB97M-V's barriers are 4 kJ/mol (5%) off on average against five etch rates of silicon, in baths with no oxidant. In our own tests, three new searches in place of the one, with an earlier and less thorough way of following them up, moved 102 barriers by 4 kJ/mol (6%) on average, 13 of them by over 10, and by at most 26. Converging and vibrating the structures again in a triple-zeta basis on every atom moved 21 smaller cases' barriers by 1.2 kJ/mol (1.4%) on average, and by at most 4. The forces leave out the grid's response. Adding it, on a finer grid, moved 34 structures' free energies by 0.3 kJ/mol on average (0.4% of a typical barrier), and by at most 3.", "separate_reactants": {"about": "The zero of every level is the cluster alone at 1 mol/L, and the etchant together with its waters at 1 mol/L, each in the continuum. That leaves out the coming together of HF₂⁻ and NH₄⁺ from a dilute bath, whose free energy is +11 kJ/mol by ωB97M-V at 1 mol/L, from three waters round each.", "cluster": {"centre": "Si2", "centre's_charge": 1.7, "centre's_neighbours": [{"atoms": "Si2–Si5", "group": "SiH₃, which leaves", "length_ang": 2.333, "bond_order": 0.93, "charge": 0.36}, {"atoms": "Si2–F1", "group": "F", "length_ang": 1.603, "bond_order": 0.65, "charge": -0.58, "hydrogen_bonds_accepted": 0, "angle_from_the_leaving_atom": 114}, {"atoms": "Si2–F3", "group": "F", "length_ang": 1.603, "bond_order": 0.65, "charge": -0.58, "hydrogen_bonds_accepted": 0, "angle_from_the_leaving_atom": 114}, {"atoms": "Si2–F4", "group": "F", "length_ang": 1.603, "bond_order": 0.65, "charge": -0.58, "hydrogen_bonds_accepted": 0, "angle_from_the_leaving_atom": 114}], "highest_filled_eV": -11.341, "lowest_empty_eV": 0.839}, "etchant_with_its_waters": {"molecules": "HF₂⁻ + NH₄⁺ + 3 H₂O", "highest_filled_eV": -11.541}}, "mechanism": "associative: the centre takes a new group, and the bond breaks afterwards", "lowest_path_found": [{"point": "saddle 1", "what": "Between the two ends of its descents, Si2–F7 forms and H15 moves from F7 to F6.", "unstable_mode_per_cm": "170i", "that_mode_mostly_changes": ["Si2–F7"], "free_energy_at_25_C_kJ_per_mol": {"ωB97M-V": 18.4, "PBE0-D3(BJ)": 26.7, "r²SCAN-D4": 20.0, "LC-ωPBE-D3(BJ)": 22.7, "CCSD(T)": 27.1, "ωB97M-V in C-PCM": 22.3}, "energy_without_thermal_terms_by_ωB97M-V_kJ_per_mol": -32.7, "centre": "Si2", "centre's_charge": 1.65, "centre's_neighbours": [{"atoms": "Si2–Si5", "group": "SiH₃, which leaves", "length_ang": 2.323, "bond_order": 0.93, "charge": 0.35}, {"atoms": "Si2–F1", "group": "F", "length_ang": 1.613, "bond_order": 0.63, "charge": -0.58, "hydrogen_bonds_accepted": 0, "angle_from_the_leaving_atom": 123}, {"atoms": "Si2–F3", "group": "F", "length_ang": 1.616, "bond_order": 0.63, "charge": -0.58, "hydrogen_bonds_accepted": 0, "angle_from_the_leaving_atom": 119}, {"atoms": "Si2–F4", "group": "F", "length_ang": 1.639, "bond_order": 0.58, "charge": -0.61, "hydrogen_bonds_accepted": 0, "angle_from_the_leaving_atom": 105}, {"atoms": "Si2–F7", "group": "F", "length_ang": 2.263, "bond_order": 0.18, "charge": -0.6, "hydrogen_bonds_accepted": 1, "angle_from_the_leaving_atom": 77}], "other_changing_bonds": [{"atoms": "F6–H15", "length_ang": 1.103, "bond_order": 0.44}, {"atoms": "F7–H15", "length_ang": 1.182, "bond_order": 0.37}]}, {"point": "intermediate 1", "what": "an adduct", "molecules": "Si₂H₃F₄⁻ + HF + NH₄⁺ + 3 H₂O", "free_energy_at_25_C_kJ_per_mol": {"ωB97M-V": -9.2, "PBE0-D3(BJ)": -6.6, "r²SCAN-D4": -12.4, "LC-ωPBE-D3(BJ)": -6.0, "CCSD(T)": -4.1, "ωB97M-V in C-PCM": -4.7}, "energy_without_thermal_terms_by_ωB97M-V_kJ_per_mol": -68.7, "centre": "Si2", "centre's_charge": 1.67, "centre's_neighbours": [{"atoms": "Si2–Si5", "group": "SiH₃, which leaves", "length_ang": 2.345, "bond_order": 0.9, "charge": 0.3}, {"atoms": "Si2–F1", "group": "F", "length_ang": 1.699, "bond_order": 0.51, "charge": -0.65, "hydrogen_bonds_accepted": 0, "angle_from_the_leaving_atom": 94}, {"atoms": "Si2–F3", "group": "F", "length_ang": 1.644, "bond_order": 0.59, "charge": -0.6, "hydrogen_bonds_accepted": 0, "angle_from_the_leaving_atom": 124}, {"atoms": "Si2–F4", "group": "F", "length_ang": 1.655, "bond_order": 0.57, "charge": -0.58, "hydrogen_bonds_accepted": 1, "angle_from_the_leaving_atom": 124}, {"atoms": "Si2–F6", "group": "F", "length_ang": 1.748, "bond_order": 0.46, "charge": -0.62, "hydrogen_bonds_accepted": 1, "angle_from_the_leaving_atom": 88}], "imaginary_modes_counted_as_real_per_cm": ["11i"]}, {"point": "saddle 2", "what": "Between the two ends of its descents, Si2–F7 forms and H20 moves from F7 to O9.", "unstable_mode_per_cm": "162i", "that_mode_mostly_changes": ["Si2–F7", "O9–H20", "F7–H20"], "free_energy_at_25_C_kJ_per_mol": {"ωB97M-V": 10.1, "PBE0-D3(BJ)": 20.7, "r²SCAN-D4": 7.5, "LC-ωPBE-D3(BJ)": 16.7, "CCSD(T)": 24.0, "ωB97M-V in C-PCM": 22.3}, "energy_without_thermal_terms_by_ωB97M-V_kJ_per_mol": -51.6, "centre": "Si2", "centre's_charge": 1.67, "centre's_neighbours": [{"atoms": "Si2–Si5", "group": "SiH₃, which leaves", "length_ang": 2.352, "bond_order": 0.88, "charge": 0.27}, {"atoms": "Si2–F1", "group": "F", "length_ang": 1.66, "bond_order": 0.55, "charge": -0.63, "hydrogen_bonds_accepted": 0, "angle_from_the_leaving_atom": 105}, {"atoms": "Si2–F3", "group": "F", "length_ang": 1.687, "bond_order": 0.53, "charge": -0.59, "hydrogen_bonds_accepted": 1, "angle_from_the_leaving_atom": 156}, {"atoms": "Si2–F4", "group": "F", "length_ang": 1.696, "bond_order": 0.51, "charge": -0.64, "hydrogen_bonds_accepted": 0, "angle_from_the_leaving_atom": 93}, {"atoms": "Si2–F6", "group": "F", "length_ang": 1.743, "bond_order": 0.46, "charge": -0.62, "hydrogen_bonds_accepted": 1, "angle_from_the_leaving_atom": 90}, {"atoms": "Si2–F7", "group": "FH", "length_ang": 2.343, "bond_order": 0.15, "charge": -0.58, "hydrogen_bonds_accepted": 0, "angle_from_the_leaving_atom": 78}], "other_changing_bonds": [{"atoms": "F7–H20", "length_ang": 1.129, "bond_order": 0.42}, {"atoms": "O9–H20", "length_ang": 1.221, "bond_order": 0.41}]}, {"point": "intermediate 2", "what": "an adduct", "molecules": "Si₂H₃F₅²⁻ + NH₄⁺ + H₃O⁺ + 2 H₂O", "free_energy_at_25_C_kJ_per_mol": {"ωB97M-V": -2.6, "PBE0-D3(BJ)": 10.4, "r²SCAN-D4": -8.0, "LC-ωPBE-D3(BJ)": 7.2, "CCSD(T)": 11.5, "ωB97M-V in C-PCM": 14.5}, "energy_without_thermal_terms_by_ωB97M-V_kJ_per_mol": -79.2, "centre": "Si2", "centre's_charge": 1.68, "centre's_neighbours": [{"atoms": "Si2–Si5", "group": "SiH₃, which leaves", "length_ang": 2.384, "bond_order": 0.82, "charge": 0.2}, {"atoms": "Si2–F1", "group": "F", "length_ang": 1.747, "bond_order": 0.46, "charge": -0.62, "hydrogen_bonds_accepted": 1, "angle_from_the_leaving_atom": 93}, {"atoms": "Si2–F3", "group": "F", "length_ang": 1.709, "bond_order": 0.49, "charge": -0.65, "hydrogen_bonds_accepted": 0, "angle_from_the_leaving_atom": 92}, {"atoms": "Si2–F4", "group": "F", "length_ang": 1.764, "bond_order": 0.45, "charge": -0.59, "hydrogen_bonds_accepted": 1, "angle_from_the_leaving_atom": 179}, {"atoms": "Si2–F6", "group": "F", "length_ang": 1.747, "bond_order": 0.46, "charge": -0.62, "hydrogen_bonds_accepted": 1, "angle_from_the_leaving_atom": 93}, {"atoms": "Si2–F7", "group": "F", "length_ang": 1.743, "bond_order": 0.46, "charge": -0.62, "hydrogen_bonds_accepted": 1, "angle_from_the_leaving_atom": 93}]}, {"point": "saddle 3", "what": "Between the two ends of its descents, Si2–Si5 breaks and H25 moves from O10 to Si5.", "unstable_mode_per_cm": "125i", "that_mode_mostly_changes": ["Si2–Si5"], "free_energy_at_25_C_kJ_per_mol": {"ωB97M-V": 48.8, "PBE0-D3(BJ)": 59.6, "r²SCAN-D4": 40.4, "LC-ωPBE-D3(BJ)": 69.2, "CCSD(T)": 62.5, "ωB97M-V in C-PCM": 63.0}, "energy_without_thermal_terms_by_ωB97M-V_kJ_per_mol": -17.1, "centre": "Si2", "centre's_charge": 2.01, "centre's_neighbours": [{"atoms": "Si2–Si5", "group": "SiH₃, which leaves", "length_ang": 3.194, "bond_order": 0.2, "charge": -0.19}, {"atoms": "Si2–F1", "group": "F", "length_ang": 1.66, "bond_order": 0.56, "charge": -0.62, "hydrogen_bonds_accepted": 0, "angle_from_the_leaving_atom": 91}, {"atoms": "Si2–F3", "group": "F", "length_ang": 1.683, "bond_order": 0.53, "charge": -0.6, "hydrogen_bonds_accepted": 1, "angle_from_the_leaving_atom": 86}, {"atoms": "Si2–F4", "group": "F", "length_ang": 1.656, "bond_order": 0.56, "charge": -0.61, "hydrogen_bonds_accepted": 0, "angle_from_the_leaving_atom": 71}, {"atoms": "Si2–F6", "group": "F", "length_ang": 1.687, "bond_order": 0.52, "charge": -0.6, "hydrogen_bonds_accepted": 1, "angle_from_the_leaving_atom": 80}, {"atoms": "Si2–F7", "group": "F", "length_ang": 1.637, "bond_order": 0.58, "charge": -0.61, "hydrogen_bonds_accepted": 0, "angle_from_the_leaving_atom": 169}], "other_changing_bonds": [{"atoms": "Si5–H25", "length_ang": 2.172, "bond_order": 0.22}, {"atoms": "O10–H25", "length_ang": 1.043, "bond_order": 0.64}]}, {"point": "the products' complex", "molecules": "SiH₂OF₅⁻ + SiH₄ + NH₄⁺ + 2 H₂O", "free_energy_at_25_C_kJ_per_mol": {"ωB97M-V": -157.3, "PBE0-D3(BJ)": -122.1, "r²SCAN-D4": -148.2, "LC-ωPBE-D3(BJ)": -140.9, "CCSD(T)": -151.4, "ωB97M-V in C-PCM": -148.8}, "energy_without_thermal_terms_by_ωB97M-V_kJ_per_mol": -215.7, "centre": "Si2", "centre's_charge": 2.01, "centre's_neighbours": [{"atoms": "Si2–Si5", "group": "SiH₄, which leaves", "length_ang": 4.834, "bond_order": 0, "charge": 0.57}, {"atoms": "Si2–F1", "group": "F", "length_ang": 1.685, "bond_order": 0.52, "charge": -0.65, "hydrogen_bonds_accepted": 0}, {"atoms": "Si2–F3", "group": "F", "length_ang": 1.68, "bond_order": 0.54, "charge": -0.64, "hydrogen_bonds_accepted": 0}, {"atoms": "Si2–F4", "group": "F", "length_ang": 1.691, "bond_order": 0.52, "charge": -0.65, "hydrogen_bonds_accepted": 0}, {"atoms": "Si2–F6", "group": "F", "length_ang": 1.722, "bond_order": 0.48, "charge": -0.62, "hydrogen_bonds_accepted": 1}, {"atoms": "Si2–F7", "group": "F", "length_ang": 1.694, "bond_order": 0.51, "charge": -0.65, "hydrogen_bonds_accepted": 0}, {"atoms": "Si2–O9", "group": "OH₂", "length_ang": 1.879, "bond_order": 0.4, "charge": -0.7, "hydrogen_bonds_accepted": 0}]}], "barrier": {"at_25_C_kJ_per_mol": {"ωB97M-V": 58.0, "PBE0-D3(BJ)": 66.2, "r²SCAN-D4": 52.8, "LC-ωPBE-D3(BJ)": 75.2, "CCSD(T)": 66.5, "ωB97M-V in C-PCM": 67.7}, "range_over_the_methods_kJ_per_mol": 22.4, "that_range_as_percent_of_ωB97M-V's_barrier": 39, "by_ωB97M-V_it_runs": "from intermediate 1 to saddle 3", "its_parts_by_ωB97M-V_kJ_per_mol": {"energy_in_a_vacuum": 164.2, "the_continuum": -112.7, "zero_point_energy": 0.7, "thermal_enthalpy": -3.2, "minus_T_times_entropy": 8.9}, "the_same_rise_by_the_structures'_B3LYP-D4_kJ_per_mol": 84.6}, "rates": [{"celsius": 25, "barrier_by_ωB97M-V_kJ_per_mol": 58.0, "log10_of_the_rate_per_second_with_1_mol_per_L_of_etchant_with_its_parts_together": {"ωB97M-V": 2.6, "PBE0-D3(BJ)": 1.2, "r²SCAN-D4": 3.5, "LC-ωPBE-D3(BJ)": -0.4, "CCSD(T)": 1.1, "ωB97M-V in C-PCM": 0.9}}, {"celsius": 80, "barrier_by_ωB97M-V_kJ_per_mol": 59.5, "log10_of_the_rate_per_second_with_1_mol_per_L_of_etchant_with_its_parts_together": {"ωB97M-V": 4.1, "PBE0-D3(BJ)": 2.5, "r²SCAN-D4": 4.9, "LC-ωPBE-D3(BJ)": 1.0, "CCSD(T)": 2.0, "ωB97M-V in C-PCM": 2.0}}], "no_reactants'_complex": "By ωB97M-V at 25 °C, the lowest that was found lies above both the separate reactants and a saddle or held point that leads on from it, so it's left out, and the path starts from the separate reactants.", "another_path": {"mechanism": "associative: the centre takes a new group, and the bond breaks afterwards", "points": ["saddle 1", "intermediate 1", "saddle 2", "intermediate 2", {"point": "saddle 4", "what": "Between the two ends of its descents, Si2–Si5 breaks.", "unstable_mode_per_cm": "82i", "that_mode_mostly_changes": ["Si2–Si5"], "free_energy_at_25_C_kJ_per_mol": {"ωB97M-V": 52.5, "PBE0-D3(BJ)": 62.3, "r²SCAN-D4": 48.8, "LC-ωPBE-D3(BJ)": 74.8, "CCSD(T)": 64.0, "ωB97M-V in C-PCM": 71.3}, "energy_without_thermal_terms_by_ωB97M-V_kJ_per_mol": -9.9, "centre": "Si2", "centre's_charge": 2.05, "centre's_neighbours": [{"atoms": "Si2–Si5", "group": "SiH₃, which leaves", "length_ang": 3.491, "bond_order": 0.11, "charge": -0.25}, {"atoms": "Si2–F1", "group": "F", "length_ang": 1.65, "bond_order": 0.57, "charge": -0.61, "hydrogen_bonds_accepted": 0, "angle_from_the_leaving_atom": 82}, {"atoms": "Si2–F3", "group": "F", "length_ang": 1.647, "bond_order": 0.58, "charge": -0.61, "hydrogen_bonds_accepted": 0, "angle_from_the_leaving_atom": 71}, {"atoms": "Si2–F4", "group": "F", "length_ang": 1.626, "bond_order": 0.59, "charge": -0.61, "hydrogen_bonds_accepted": 0, "angle_from_the_leaving_atom": 174}, {"atoms": "Si2–F6", "group": "F", "length_ang": 1.658, "bond_order": 0.56, "charge": -0.62, "hydrogen_bonds_accepted": 0, "angle_from_the_leaving_atom": 79}, {"atoms": "Si2–F7", "group": "F", "length_ang": 1.708, "bond_order": 0.5, "charge": -0.59, "hydrogen_bonds_accepted": 1, "angle_from_the_leaving_atom": 88}]}, {"point": "intermediate 3", "what": "an intermediate with the bond broken and a new group on the centre", "molecules": "SiF₅⁻ + SiH₃⁻ + NH₄⁺ + H₃O⁺ + 2 H₂O", "free_energy_at_25_C_kJ_per_mol": {"ωB97M-V": 38.8, "PBE0-D3(BJ)": 43.6, "r²SCAN-D4": 30.8, "LC-ωPBE-D3(BJ)": 60.8, "CCSD(T)": 44.6, "ωB97M-V in C-PCM": 53.0}, "energy_without_thermal_terms_by_ωB97M-V_kJ_per_mol": -22.3, "centre": "Si2", "centre's_charge": 2.11, "centre's_neighbours": [{"atoms": "Si2–Si5", "group": "SiH₃, which leaves", "length_ang": 5.855, "bond_order": 0, "charge": -0.25}, {"atoms": "Si2–F1", "group": "F", "length_ang": 1.63, "bond_order": 0.6, "charge": -0.59, "hydrogen_bonds_accepted": 1, "angle_from_the_leaving_atom": 63}, {"atoms": "Si2–F3", "group": "F", "length_ang": 1.662, "bond_order": 0.56, "charge": -0.63, "hydrogen_bonds_accepted": 0, "angle_from_the_leaving_atom": 103}, {"atoms": "Si2–F4", "group": "F", "length_ang": 1.622, "bond_order": 0.61, "charge": -0.59, "hydrogen_bonds_accepted": 0, "angle_from_the_leaving_atom": 165}, {"atoms": "Si2–F6", "group": "F", "length_ang": 1.636, "bond_order": 0.59, "charge": -0.58, "hydrogen_bonds_accepted": 1, "angle_from_the_leaving_atom": 58}, {"atoms": "Si2–F7", "group": "F", "length_ang": 1.706, "bond_order": 0.5, "charge": -0.6, "hydrogen_bonds_accepted": 1, "angle_from_the_leaving_atom": 76}]}, {"point": "saddle 5", "what": "Between the two ends of its descents, H19 moves from O11 to Si5 and H23 moves from O10 to O11.", "unstable_mode_per_cm": "875i", "that_mode_mostly_changes": ["Si5–H19", "O11–H19", "O11–H23", "O10–H23"], "free_energy_at_25_C_kJ_per_mol": {"ωB97M-V": 29.0, "PBE0-D3(BJ)": 31.5, "r²SCAN-D4": 12.9, "LC-ωPBE-D3(BJ)": 45.4, "CCSD(T)": 37.2, "ωB97M-V in C-PCM": 40.4}, "energy_without_thermal_terms_by_ωB97M-V_kJ_per_mol": -15.1, "note": "By ωB97M-V, with the thermal terms, it lies under a neighbouring minimum, and so is no barrier from that side.", "centre": "Si2", "centre's_charge": 2.1, "centre's_neighbours": [{"atoms": "Si2–Si5", "group": "SiH₃, which leaves", "length_ang": 4.42, "bond_order": 0, "charge": -0.11}, {"atoms": "Si2–F1", "group": "F", "length_ang": 1.623, "bond_order": 0.61, "charge": -0.59, "hydrogen_bonds_accepted": 0, "angle_from_the_leaving_atom": 53}, {"atoms": "Si2–F3", "group": "F", "length_ang": 1.666, "bond_order": 0.56, "charge": -0.63, "hydrogen_bonds_accepted": 0, "angle_from_the_leaving_atom": 89}, {"atoms": "Si2–F4", "group": "F", "length_ang": 1.623, "bond_order": 0.61, "charge": -0.6, "hydrogen_bonds_accepted": 0, "angle_from_the_leaving_atom": 173}, {"atoms": "Si2–F6", "group": "F", "length_ang": 1.638, "bond_order": 0.58, "charge": -0.58, "hydrogen_bonds_accepted": 1, "angle_from_the_leaving_atom": 68}, {"atoms": "Si2–F7", "group": "F", "length_ang": 1.705, "bond_order": 0.5, "charge": -0.6, "hydrogen_bonds_accepted": 1, "angle_from_the_leaving_atom": 90}], "other_changing_bonds": [{"atoms": "Si5–H19", "length_ang": 1.968, "bond_order": 0.42}, {"atoms": "O10–H23", "length_ang": 1.136, "bond_order": 0.49}, {"atoms": "O11–H19", "length_ang": 1.137, "bond_order": 0.5}, {"atoms": "O11–H23", "length_ang": 1.299, "bond_order": 0.35}]}, "the products' complex"], "barrier_at_25_C_kJ_per_mol": {"ωB97M-V": 61.7, "PBE0-D3(BJ)": 68.9, "r²SCAN-D4": 61.2, "LC-ωPBE-D3(BJ)": 80.8, "CCSD(T)": 68.1, "ωB97M-V in C-PCM": 76.0}}, "net_reaction": {"about": "That bond's reaction with the neutral reagent, between separate molecules in the continuum with no explicit water, each at 1 mol/L but for water, which is pure. Against eight measured equilibria, ωB97M-V's net reactions are 28 kJ/mol (109%) too favourable for the four in which HF replaces a borate's OH, and 6 (47%) off on average for the rest. Against the NBS tables (Wagman et al., J. Phys. Chem. Ref. Data 11, Suppl. 2, 1982), ωB97M-V in SMD hydrates a lone HF 14 kJ/mol (43%) too weakly, and a water 4 kJ/mol (16%) too strongly, which by itself makes the side with HF too high.", "smiles": "F + F[Si](F)(F)[SiH3] >> F[Si](F)(F)F + [SiH4]", "free_energy_at_25_C_kJ_per_mol": {"ωB97M-V": -131.4, "PBE0-D3(BJ)": -113.3, "r²SCAN-D4": -132.9, "LC-ωPBE-D3(BJ)": -116.1, "CCSD(T)": -133.4, "ωB97M-V in C-PCM": -133.7}, "energy_without_thermal_terms_by_ωB97M-V_kJ_per_mol": -126.6}, "starts_in_the_search": 7933, "series": ["Si–SiH₃, with F or SiH₃ on the centre, in which what changes is the number of SiH₃ groups on the centre", "Si–SiH₃, with H or F on the centre, in which what changes is the number of F groups on the centre", "Si–SiH₃, with OH or F on the centre, in which what changes is the number of F groups on the centre", "MF₃–M′H₃, in which what changes is the elements M and M′", "SiF₃ bound to a larger piece of Si or SiGe, in which what changes is the group that leaves", "SiF₃ bound to a substituted Si, in which what changes is the group that leaves", "SiF₃ bound to a dopant, in which what changes is the group that leaves", "SiF₃–SiH₃ with each etchant"], "structures_ang": {"the separate cluster": ["F 1.771 1.424 -0.032", "Si 0.214 1.066 0.100", "F -0.516 1.972 -1.004", "F -0.239 1.682 1.509", "Si -0.243 -1.211 -0.113", "H 0.232 -1.633 -1.451", "H 0.488 -1.914 0.967", "H -1.707 -1.386 0.023"], "saddle 1": ["F -0.285 2.606 -0.978", "Si 1.277 2.247 -1.162", "F 1.756 2.768 -2.614", "F 1.913 3.468 -0.270", "Si 2.221 0.304 -0.309", "F -1.498 -0.479 -1.786", "F 0.386 0.625 -2.463", "N -1.728 0.012 0.994", "O -0.969 -2.640 1.653", "O 0.361 1.717 1.878", "O -0.777 -3.022 -1.059", "H 3.110 0.613 0.838", "H 1.158 -0.633 0.117", "H 3.036 -0.325 -1.379", "H -0.595 0.060 -2.119", "H -2.652 0.317 1.315", "H -1.000 0.678 1.331", "H -1.714 -0.036 -0.041", "H -1.521 -0.945 1.361", "H -1.656 -3.228 2.000", "H -0.882 -2.879 0.696", "H 0.809 1.417 2.684", "H 0.130 2.643 2.053", "H -1.014 -2.126 -1.383", "H 0.135 -3.162 -1.356"], "intermediate 1": ["F 3.044 -0.022 -0.951", "Si 1.527 -0.778 -1.068", "F 0.811 0.668 -1.381", "F 1.561 -1.106 0.554", "Si 2.218 -2.289 -2.722", "F -0.050 -1.529 -1.135", "F -2.430 1.825 -0.850", "N -0.161 2.646 0.541", "O -2.405 -0.493 -0.331", "O -2.285 -0.503 2.337", "O 0.259 0.539 2.401", "H 1.382 -2.105 -3.940", "H 2.012 -3.685 -2.248", "H 3.643 -2.139 -3.114", "H -2.422 0.784 -0.633", "H 0.003 1.926 1.280", "H 0.625 2.630 -0.118", "H -0.235 3.576 0.967", "H -1.036 2.419 0.024", "H -1.365 -0.171 2.473", "H -2.387 -0.559 0.667", "H -2.303 -1.382 2.743", "H 0.719 0.709 3.238", "H 0.828 -0.081 1.905", "H -1.553 -0.881 -0.638"], "saddle 2": ["F -2.715 -2.459 -0.705", "Si -1.738 -1.543 0.274", "F -2.295 -0.021 -0.199", "F -2.838 -1.491 1.563", "Si -0.340 -3.078 1.379", "F -0.527 -1.349 -0.965", "F -0.442 -0.147 1.639", "N -0.626 1.725 -1.629", "O 1.591 0.826 0.976", "O 1.988 -0.457 -1.306", "O 0.889 3.331 0.210", "H 1.108 -2.810 1.148", "H -0.567 -4.484 0.914", "H -0.540 -3.107 2.856", "H -0.121 2.360 -0.976", "H -1.192 2.279 -2.280", "H 0.058 1.175 -2.160", "H -1.240 1.079 -1.097", "H 1.852 0.373 0.120", "H 0.532 0.321 1.313", "H 1.408 1.772 0.741", "H 1.112 -0.898 -1.256", "H 2.640 -1.175 -1.275", "H 0.424 3.868 0.872", "H 1.577 3.911 -0.155"], "intermediate 2": ["F -1.871 -1.176 -0.153", "Si -0.794 -0.621 1.106", "F -2.119 -0.244 2.116", "F -0.972 0.983 0.394", "Si -0.598 -2.797 2.060", "F 0.548 -0.878 0.018", "F 0.317 0.086 2.247", "N -1.601 0.245 -2.494", "O 2.375 1.646 1.509", "O 1.293 0.415 -2.171", "O 0.980 2.337 -0.490", "H -0.318 -2.791 3.533", "H 0.482 -3.665 1.485", "H -1.844 -3.621 1.928", "H -2.025 1.173 -2.390", "H -2.003 -0.220 -3.316", "H -0.575 0.348 -2.613", "H -1.781 -0.318 -1.634", "H 1.643 2.154 0.291", "H 1.678 1.059 1.890", "H 2.530 2.338 2.171", "H 1.175 -0.229 -1.434", "H 2.094 0.156 -2.652", "H 1.255 1.717 -1.249", "H 0.131 1.904 -0.154"], "saddle 3": ["F 0.537 1.285 0.456", "Si -0.873 1.535 1.295", "F -1.533 2.250 -0.078", "F -2.402 1.343 1.901", "Si -2.098 -1.206 0.205", "F -0.303 0.465 2.469", "F -0.465 2.919 2.069", "N 1.510 -1.518 1.630", "O 2.509 -0.734 -0.953", "O 0.111 -0.333 -1.912", "O -0.242 2.131 -2.473", "H -2.079 -2.513 -0.575", "H -3.540 -0.813 -0.035", "H -2.199 -1.778 1.601", "H 0.867 -0.782 1.975", "H 2.271 -1.655 2.305", "H 0.994 -2.399 1.525", "H 1.906 -1.238 0.708", "H -0.753 2.357 -1.666", "H 3.044 -1.384 -1.438", "H 3.051 0.071 -0.916", "H 1.057 -0.468 -1.575", "H -0.848 2.278 -3.216", "H 0.002 0.652 -2.204", "H -0.525 -0.465 -1.097"], "the products' complex": ["F 0.757 1.319 2.509", "Si 0.803 1.889 0.925", "F 1.944 3.069 1.282", "F -0.488 2.935 1.240", "Si -0.199 -2.824 0.538", "F 2.041 0.750 0.555", "F 0.762 2.302 -0.718", "N 1.843 -0.098 -2.075", "O -0.431 0.530 0.522", "O -1.031 0.095 -2.054", "O -2.521 0.209 2.099", "H -0.183 -4.309 0.560", "H 0.888 -2.344 -0.347", "H 0.008 -2.318 1.915", "H 2.211 -1.040 -2.249", "H 0.812 -0.089 -2.210", "H 2.044 0.191 -1.096", "H 2.281 0.562 -2.726", "H -2.717 1.010 2.612", "H -1.510 -2.365 0.021", "H -1.224 0.434 1.126", "H -1.438 0.808 -2.572", "H -0.732 0.441 -0.421", "H -1.588 -0.685 -2.203", "H -2.334 -0.471 2.767"], "saddle 4": ["F 0.135 -2.753 1.252", "Si 1.199 -2.370 0.050", "F 1.608 -1.592 -1.343", "F 2.596 -3.039 0.547", "Si -1.681 -1.001 -1.370", "F 0.642 -3.654 -0.840", "F 1.440 -0.887 0.862", "N -1.179 -0.141 1.912", "O -0.261 2.619 1.610", "O 1.527 1.583 0.046", "O 0.693 1.682 -2.331", "H -3.121 -0.494 -1.433", "H -1.897 -2.278 -2.169", "H -1.173 -0.158 -2.547", "H -0.904 0.859 1.915", "H -0.459 -0.702 2.379", "H -1.263 -0.475 0.905", "H -2.076 -0.258 2.394", "H 0.011 0.980 -2.427", "H -0.892 3.221 1.182", "H 0.099 3.114 2.365", "H 0.839 2.045 0.638", "H 1.195 1.623 -0.944", "H 1.539 0.625 0.318", "H 1.387 1.451 -2.970"], "intermediate 3": ["F 0.491 -1.384 2.514", "Si 1.692 -1.939 1.563", "F 1.272 -3.511 1.901", "F 3.180 -2.164 2.168", "Si -3.068 0.178 -1.109", "F 1.410 -2.186 -0.029", "F 2.115 -0.327 1.193", "N 1.822 -0.113 -2.069", "O -1.505 0.707 2.193", "O 0.468 1.731 0.961", "O -0.232 1.718 -1.474", "H -3.414 0.038 0.381", "H -3.243 -1.296 -1.455", "H -4.446 0.654 -1.551", "H 2.733 0.329 -1.901", "H 1.693 -0.885 -1.398", "H 1.799 -0.482 -3.026", "H 1.059 0.592 -1.938", "H -1.160 1.265 -1.458", "H -2.185 0.475 1.526", "H -1.121 -0.145 2.467", "H -0.361 1.362 1.470", "H 0.196 1.791 -0.041", "H 1.153 1.018 1.031", "H -0.349 2.573 -1.920"], "saddle 5": ["F -0.100 -1.365 1.878", "Si 1.164 -2.045 1.120", "F 0.435 -3.541 1.181", "F 2.425 -2.575 1.995", "Si -2.487 -0.421 -0.769", "F 1.239 -2.142 -0.513", "F 1.899 -0.510 1.018", "N 2.020 0.098 -2.180", "O -1.677 1.547 2.299", "O 0.569 1.814 0.985", "O -0.192 1.589 -1.312", "H -3.045 -0.261 0.642", "H -2.166 -1.901 -0.721", "H -3.801 -0.468 -1.526", "H 2.890 0.526 -1.845", "H 1.871 -0.798 -1.691", "H 2.089 -0.064 -3.190", "H 1.210 0.728 -1.968", "H -1.065 0.869 -1.200", "H -2.196 0.914 1.765", "H -1.595 1.128 3.171", "H -0.262 1.705 1.555", "H 0.214 1.774 -0.093", "H 1.103 0.992 1.105", "H -0.543 2.407 -1.705"]}, "run_times": ["search by a learned potential (OrbMol-v2) plus a model of solvation (25 atoms): 834 s on 32 vCPUs (AMD EPYC).", "convergence of saddles, with the descents to their ends, by B3LYP-D4 in C-PCM water, in PySCF, 5 runs (25 atoms): 711 to 919 s each on 8 vCPUs (AMD EPYC, Intel Xeon).", "relaxation of the lowest candidates by B3LYP-D4 in C-PCM water, in PySCF, 5 runs (25 atoms): 433 to 956 s each on 8 vCPUs (AMD EPYC, Intel Xeon).", "vibrations by B3LYP-D4 in C-PCM water, in PySCF, 11 runs (17 to 25 atoms): 161 to 1,103 s each on 16 vCPUs (AMD EPYC, Intel Xeon).", "search by a learned potential (OrbMol-v2) plus a model of solvation, 4 runs (2 to 8 atoms): 11 to 22 s each on 4 vCPUs (AMD EPYC, Intel Xeon).", "relaxation of the lowest candidates by B3LYP-D4 in C-PCM water, in PySCF, 5 runs (2 to 17 atoms): 12 to 150 s each on 4 vCPUs (AMD EPYC, Intel Xeon).", "vibrations by B3LYP-D4 in C-PCM water, in PySCF, 4 runs (2 to 8 atoms): 7 to 79 s each on 4 vCPUs (AMD EPYC, Intel Xeon).", "search by a learned potential (OrbMol-v2) plus a model of solvation (17 atoms): 483 s on 16 vCPUs (AMD EPYC).", "def2-TZVPD single points in PySCF, in four functionals in SMD water, and in ωB97M-V also in C-PCM and a vacuum, 15 runs (2 to 25 atoms): 11 to 950 s each on 4 vCPUs (AMD EPYC, Intel Xeon)."]}